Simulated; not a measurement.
{"formula": "MgMnF4", "space_group": "P2_1/c", "property": "magnetocrystalline anisotropy and orbital moments", "method": {"name": "r²SCAN with spin–orbit coupling, in the projected form, by second variation, without the spins' canting", "program": "dft", "known_error": "On insulators with first-row d³ or high-spin d⁵ ions in our tests, it missed the measured anisotropy by up to 0.35 meV per magnetic atom. On eight of those in the DFT code, second variation missed by up to 0.13 meV, which was half of that crystal's measured value, and gave the wrong sign for one with a tiny anisotropy. r²SCAN has no unique form for spins that can tilt. On 60 random magnets with small cells, in the DFT code but with older PAW data and coarser k-meshes, the spin–orbit part in its multicollinear form, which we trust less, differed from the projected form's by a median of 21%, and had the other sign for 6."}, "notes": ["In the calculated order, spins are opposed in all of the Mn–Mn pairs at 3.71 Å and in none at 4.79 Å. The real crystal's pattern can be another.", "Spin–orbit coupling is added to the collinear state by second variation. In r²SCAN the spin moments within atomic spheres are Mn ±4.22 μB. This calculation leaves out the U, so its moments and gap differ from the ground state's. Without spin–orbit coupling, and on a rough k-mesh, the gap is about 3.7 eV.", "The anisotropy is for 0 K, and includes the dipolar energy.", "The remaining notes are on the crystal's structure and ground state.", "In our tests on five chlorides and bromides, the gap in r²SCAN with a U was up to 1.5 eV too narrow. We have tested no fluoride, whose gap may be several eV too narrow.", "r²SCAN+U can choose the wrong magnetic order, or give one to a crystal that really has none."], "caution": "Some of these results are doubtful; see the notes after them.", "values": {"anisotropy_constant_MJ_per_m3": 0.07, "anisotropy_energy_meV_per_magnetic_atom": 0.031, "easy_axis": "[1 0 0.45]", "hard_axis": "[−0.09 0 1]", "direction_is_clear_of_the_known_error": false}, "structure": {"cell": {"a": 5.688, "b": 4.787, "c": 5.672, "beta": 111.6}, "sites": [["Mg", "2a", 0, 0, 0], ["Mn", "2d", 0.5, 0, 0.5], ["F", "4e", 0.1367, 0.2054, 0.3331], ["F", "4e", 0.3374, 0.6767, 0.6328]], "relaxed_in": "r²SCAN+U (U = 1.7 eV on Mn)", "starting_structure": "a calculated one from the Alexandria database"}, "ground_state": {"method": "r²SCAN+U", "program": "dft", "energy_above_hull_meV_per_atom": 7, "magnetic_order": "antiferromagnetic"}, "notes_on_the_results": {"notes": ["The easiest direction comes out as [1 0 0.45]. Spins along b cost 0.0312 meV per magnetic atom more, and along [−0.09 0 1], the hardest, 0.0715. The barrier between the first two is K = 0.070 MJ/m³. K is less than semilocal functionals usually miss by in an insulator, so which direction is easier isn't settled.", "In meV per magnetic atom, the energy along b less that along [1 0 0.45] is made of −0.0004 from spin–orbit coupling in second variation and +0.0316 from the dipolar fields between the atoms (without a sample's shape). Half the change in each element's spin–orbit energy is Mg +0.0001, Mn +0.0007, F −0.0012. That splits what two elements cause together equally between them, and would add up to the first part if second order were exact.", "Orbital moments projected on orthogonalised (Löwdin) atomic orbitals are all under 0.002 μB.", "The dipolar part is summed over the spin density of the run without spin–orbit coupling. It leaves out each atom's field on itself, taking an atom to be all the points that lie nearest to it. With touching spheres as the atoms, it would be +0.0285 meV per magnetic atom, in place of +0.0316.", "In its projected form, r²SCAN sees the spin density only along the direction that is being tested, so a tilt of the spins away from that direction has no exchange field. Symmetry lets the spins cant when they lie along some of these directions. The projected form leaves out the energy of that canting, which can exceed the whole anisotropy, and reverse its sign. Second variation in the multicollinear form, which includes canting but can also give an ion a false anisotropy, above all one of spin ½, would make the whole energy along b less that along [1 0 0.45] +0.0331 meV per magnetic atom, in place of +0.0312.", "The finest k-mesh has 256 points, with a smearing of 0.05 eV. The directions are compared by their free energies at that smearing. The PAW data and the cutoff, of 627 eV, are the defaults of the DFT code."]}, "run_times": {"this_property": ["r²SCAN single point (24 atoms, 32 k-points, spin-polarised): 20 s on 4 vCPUs (Intel Xeon).", "NumPy and SciPy, dipolar sum over the spin density: 13 s on 4 vCPUs (Intel Xeon).", "r²SCAN single point with force-theorem magnetic anisotropy, continued from the converged state, 3 runs (24 atoms, 32 k-points, spin-polarised): from 1.7 min to 6.3 min (256-point k-mesh for the non-self-consistent bands) on 4 vCPUs (Intel Xeon), summing to 12 min.", "Together these used 51 vCPU-minutes."]}}